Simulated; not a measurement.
{"formula": "CuInHfSe2S", "space_group": "Cmcm", "property": "orbital make-up of the electronic states", "method": {"name": "r²SCAN, with Löwdin's projections of the states", "program": "our DFT code", "known_error": "In our tests on 61 crystals, our DFT code and VASP agreed within 0.05 eV on a centre and 1 point on a share nine times in ten, but another choice of orbitals often changes a share by 10 to 60% of itself, and typically moves a centre by 0.1 eV, or by 0.3 for an early metal's d and 0.7 for a metal's p."}, "notes": ["Our DFT code projects the states on free atoms' orbitals, made orthogonal by Löwdin's method, and our own script averages over energy, so counts and shares are approximate.", "A shell's centre is the mean energy of the middle 80% of its filled states, over all its element's atoms, and its marks are the means around their 10% and 90% points. Its count includes its share of the bonds, so a formally empty shell has one too.", "Energies are from the valence-band top, and states are counted down to −12 eV, or −17 for In 5s, In 5p, Hf 5d, Se 4p and S 3p. A shell may have gaps between its marks, so its centre is a mean and needn't be a level. Weight in a distant band can pull a mark far out, and the centre too.", "The shares of the highest filled and the lowest empty state are means over any states that are degenerate with them. Those within 0.3 eV can differ, since a flatter band nearby can outweigh that state.", "The rest of the states lies in shells that aren't named, such as most elements' outer s, or in no orbital, as between the atoms. Most metals' empty p shells aren't projected on, so their neighbours' counts and shares take in part of that weight.", "These states are calculated without spin–orbit coupling, which would split Hf 5d, In 5p and Se 4p.", "The remaining notes are on the crystal's structure and ground state.", "r²SCAN puts Cu's and Ag's filled d levels too high, so such a compound's gap is typically 0.6 to 1.1 eV too narrow, and can close."], "structure": {"cell": {"a": 3.787, "b": 14.353, "c": 9.839}, "sites": [["Cu", "4c", 0, 0.4644, 0.25], ["In", "4c", 0, 0.7316, 0.25], ["Hf", "4a", 0, 0, 0], ["Se", "8f", 0, 0.3706, 0.0474], ["S", "4c", 0, 0.0574, 0.25]], "relaxed_in": "r²SCAN", "starting_structure": "a calculated one from the Open Quantum Materials Database"}, "values": {"filled_shells": {"Cu 3d": {"electrons_per_atom": 9.7, "centre_eV": -2.59, "lower_mark_eV": -4.2, "upper_mark_eV": -1.2}, "In 5s": {"electrons_per_atom": 1.8, "centre_eV": -3.4, "lower_mark_eV": -6.3, "upper_mark_eV": -0.9}, "In 5p": {"electrons_per_atom": 0.9, "centre_eV": null, "lower_mark_eV": null, "upper_mark_eV": -1.5}, "Hf 5d": {"electrons_per_atom": 2.8, "centre_eV": null, "lower_mark_eV": null, "upper_mark_eV": -1.4}, "Se 4p": {"electrons_per_atom": 4.6, "centre_eV": -3.21, "lower_mark_eV": -5.4, "upper_mark_eV": -1.1}, "S 3p": {"electrons_per_atom": 4.7, "centre_eV": -4.14, "lower_mark_eV": -6.1, "upper_mark_eV": -1.1}}, "shares_within_0.3_eV_of_the_valence_band_top_percent": {"Se 4p": 31, "S 3p": 24, "Cu 3d": 21, "In 5s": 15, "Hf 5d": 5, "In 5p": 1, "the rest": 2}, "shares_within_0.3_eV_of_the_conduction_band_bottom_percent": {"Hf 5d": 74, "Se 4p": 12, "In 5p": 3, "Cu 3d": 2, "S 3p": 1, "In 5s": 1, "the rest": 8}, "shares_of_the_highest_filled_state_percent": {"In 5s": 28, "Se 4p": 27, "S 3p": 22, "Cu 3d": 19, "In 5p": 1, "the rest": 3}, "shares_of_the_lowest_empty_state_percent": {"Hf 5d": 81, "In 5p": 7, "Se 4p": 6, "Cu 3d": 1, "the rest": 4}}, "ground_state": {"method": "r²SCAN", "program": "our DFT code", "energy_above_hull_meV_per_atom": 71, "magnetic_order": "none"}, "notes_on_the_results": {"notes": ["Part of In 5p lies far down, among the s bands, which pull its lower mark down to −13.7 eV, and can pull its centre too, which comes out at −5.69 eV, so neither is given as a value.", "Part of Hf 5d lies far down, among the s bands, which pull its lower mark down to −11.1 eV, and can pull its centre too, which comes out at −4.03 eV, so neither is given as a value."]}, "run_times": {"this_property": ["Our DFT code, r²SCAN single point with density of states (12 atoms, 192 k-points, 1,350-point k-mesh for the density of states): 39 s on 16 vCPUs (AMD EPYC)."]}}